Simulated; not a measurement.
{"formula": "NiAuS2", "space_group": "P6_3/mmc", "property": "altermagnetism and spin splitting", "method": {"name": "r²SCAN", "program": "dft", "known_error": "Its classing of a given order agreed with a second analysis for all 137 antiferromagnets in our tests, and r²SCAN overstated the largest splitting by 40% in the one metal that we set against photoemission (Yang et al., arXiv:2405.12575)."}, "notes": ["The remaining notes are on the crystal's structure and ground state.", "Without a U, r²SCAN can turn an insulating sulfide or selenide with moments into a metal, as r²SCAN did GaV₄S₈ in our tests, though most such metals had no gap in HSE06 either.", "r²SCAN can give a metal moments that are too large, or that the real one lacks, and can choose the wrong order."], "caution": "The crystal's structure or ground state is in some doubt; see the notes after the results.", "structure": {"cell": {"a": 3.407, "c": 13.977}, "sites": [["Ni", "2a", 0, 0, 0], ["Au", "2c", "1/3", "2/3", 0.25], ["S", "4f", "1/3", "2/3", 0.0856]], "relaxed_in": "r²SCAN", "starting_structure": "a calculated one from the Alexandria database"}, "values": {"is_altermagnet": true, "largest_spin_moment_within_a_sphere_μB": 0.78, "wave_type": "g", "mean_splitting_in_the_top_1_eV_of_filled_states_eV": 0.013, "mean_splitting_in_the_bottom_1_eV_of_empty_states_eV": 0.01, "largest_splitting_in_those_filled_states_eV": 0.062, "largest_spin_polarisation_of_a_current_percent": 0, "is_clearly_below_other_sorts_of_order": false, "best_other_order_less_best_altermagnet_meV_per_magnetic_atom": -4.3}, "ground_state": {"method": "r²SCAN", "program": "dft", "energy_above_hull_meV_per_atom": 0, "magnetic_order": "antiferromagnetic"}, "notes_on_the_results": {"notes": ["In the calculated order, spins are parallel out to 6.81 Å, and opposed in all of the Ni–Ni pairs at 6.99 Å and in all at 7.78 Å. The real crystal's pattern can be another.", "It is an altermagnet, of g-wave type. No translation or inversion takes one spin's atoms to the other's, but a sixfold screw rotation does. So the two spins' bands are split, with a sign that changes across four surfaces through Γ. Of the orders that were searched, the best that isn't an altermagnet lies 10 meV per Ni higher. The two oppose about the same shares of the near pairs of spins, so a list of orders by those shares may show them as one. An order that alternates from cell to cell is no altermagnet. For each of the 3 distinct ways to double the cell, the one that is most like this order was also run, with no atom moved from this order's own relaxed structure. The lowest of those, which alternates across the (001) planes, lies 4.3 meV per Ni lower. The energy that is given for the best other order counts the lowest of the doubled cells too.", "The splittings leave out spin–orbit coupling, and are between each band and the same band of the other spin at its k-point. A mean splitting is over a mesh of 1,009 k-points that is skewed to keep off the planes where symmetry allows no splitting. The largest splitting found in the top 1 eV of the filled states is 0.062 eV, between −0.84 and −0.78 eV from the Fermi level, at a point near k = (0.2, 0.01, 0.35). Bands are paired in order of energy, which understates a splitting where they cross. By its symmetry, a current is unpolarised in every direction. Here k is in the reciprocal axes of the conventional cell.", "The remaining notes are on the crystal's structure and ground state.", "The Ni ions lie on a symmetry axis and, by a rough count from the net moment, may have their d level partly filled, and no run started from a Jahn–Teller distortion that alternates from ion to ion. So r²SCAN could have missed a gap that needs such a distortion, or an order of the orbitals or charges."]}, "run_times": {"this_property": ["r²SCAN single point with band energies (8 atoms, 900 k-points, bands at 504 k-points, spin-polarised): 41 s on 16 vCPUs (Intel Xeon).", "r²SCAN single point (8 atoms, 576 k-points, spin-polarised): 31 s on 4 vCPUs (Intel Xeon).", "r²SCAN single point, 3 runs (16 atoms, 288 k-points, spin-polarised): 41 to 49 s each on 16 vCPUs (Intel Xeon), summing to 2.3 min.", "Together these used 50 vCPU-minutes."]}}